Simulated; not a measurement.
{"formula": "Li2PbSiSe3S", "space_group": "Cm", "property": "refractive index and optical absorption", "method": {"name": "r²SCAN with spin–orbit coupling, by independent particles, with the shift that would give HSE06's gap without the coupling, and without excitons, local fields or phonons", "program": "dft", "known_error": "In our tests it missed 15 measured gaps of compounds of Tl, Pb or Bi by 0.4 eV on average, mostly too low, and eight refractive indices were 4% too high."}, "notes": ["Each transition is smeared by 0.1 eV, which limits how well an onset is placed.", "The remaining notes are on the crystal's structure and ground state.", "The gap in r²SCAN is typically 20 to 30% too narrow, by our tests.", "With spin–orbit coupling a gap in r²SCAN is usually too narrow, so it needn't be nearer the real one than the gap without."], "caution": "Some of these results are doubtful; see the notes after them.", "structure": {"cell": {"a": 8.153, "b": 9.541, "c": 6.202, "beta": 130.46}, "sites": [["Li", "4b", 0, 0.2422, 0], ["Pb", "2a", 0.4722, 0, 0.4612], ["Si", "2a", 0.9968, 0, 0.5253], ["Se", "2a", 0.6393, 0, 0.1348], ["Se", "4b", 0.1472, 0.1954, 0.507], ["S", "2a", 0.0401, 0, 0.9034]], "relaxed_in": "r²SCAN", "starting_structure": "a calculated one from the Open Quantum Materials Database"}, "values": {"refractive_index_at_long_wavelengths": 2.73, "electronic_permittivity": 7.46, "refractive_index_at_589_nm": 3.24, "refractive_index_at_589_nm_by_polarisation": {"at 65° from a": 3.0, "at 24° from c": 3.3, "along b": 3.43}, "birefringence_at_long_wavelengths": 0.212, "birefringence_at_589_nm": 0.428, "abbe_number": null, "onset_of_direct_absorption_at_1_per_μm_eV": 1.86, "onset_above_band_gap_eV": 0.02, "onset_of_direct_absorption_at_10_per_μm_eV": 2.4, "direct_absorption_at_589_nm_per_μm": 5.6, "efficiency_of_an_ideal_solar_cell_0.5_μm_thick_by_direct_absorption_percent": 25.0}, "ground_state": {"method": "r²SCAN", "program": "dft", "energy_above_hull_meV_per_atom": 14, "magnetic_order": "none"}, "notes_on_the_results": {"notes": ["Every transition is moved up by 0.35 eV, which without the coupling would make the least direct gap 2.63 eV, as in HSE06. The coupling narrows r²SCAN's least direct gap by 0.78 eV, to 1.50 eV, which the shift makes 1.85 eV. It narrows r²SCAN's band gap by 0.72 eV, and the same change turns the 2.56 eV in HSE06 into 1.84 eV.", "The absorption at 589 nm is rough: near that height above the edge, a sum on this k-mesh without the coupling is up to 30% off the converged absorption. The absorption that is given below without the coupling is the converged one.", "Some polarisation reaches 1 per μm at 1.85 eV, and at 1.99 eV all of them do, a spread of 0.14 eV. The first polarisation lies along b and the last at 9° from a, 90° apart.", "Up to 9 eV, the mean ε₂, smoothed by 0.1 eV, has peaks of 7.7 at 3.3 eV, 6.9 at 4.4 eV, 6.8 at 5.4 eV and 7.8 at 7.1 eV.", "Light of 589 nm lies above the direct gap, so the index there is the real part of a complex one, which we haven't tested and which can change fast with the wavelength. The mean index rises by 0.2677 from 656 to 486 nm, for an Abbe number of 8.4, which doesn't count, since the crystal absorbs at or near those wavelengths.", "Sunlight (AM1.5G) offers 18.5 mA/cm² above the band gap of 1.84 eV, of which a film 500 nm thick on a mirror, with no reflection at its front, absorbs 17.6. With only the radiative loss of a perfect absorber with that gap, a film's efficiency would be 25.0%.", "Without the coupling, by the same functional and shift, absorption would reach 1 per μm at 2.63 eV, which is 0.07 eV above its band gap of 2.56 eV; the index at 589 nm would be 2.94; a film's efficiency would be 9.5%."]}, "run_times": {"this_property": ["r²SCAN single point (8 atoms, 60 k-points): 6 s on 4 vCPUs (AMD EPYC).", "HSE06 single point with band energies (8 atoms, 60 k-points, bands at 8 k-points): 12 s on 16 vCPUs (AMD EPYC).", "r²SCAN+SOC single point with band energies (8 atoms, 60 k-points, with a search for the band edges over many further k-points): 11 s on 16 vCPUs (AMD EPYC).", "r²SCAN+SOC single point with independent-particle optics (8 atoms, 90 k-points, 2,430-point k-mesh for the optics, 148 bands): 6.1 min on 16 vCPUs (Intel Xeon).", "r²SCAN single point with independent-particle optics (8 atoms, 90 k-points, 2,430-point k-mesh for the optics, 74 bands): 36 s on 16 vCPUs (AMD EPYC).", "r²SCAN single point with independent-particle optics (8 atoms, 90 k-points, 74 bands, k·p interpolation between the k-points): 27 s on 4 vCPUs (AMD EPYC).", "Together these used 1.9 vCPU-hours."]}}